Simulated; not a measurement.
{"formula": "Zr13Zn2", "space_group": "P-1", "property": "relaxed structure and formation energy", "method": {"name": "r²SCAN", "program": "dft", "known_error": "On alloys and other crystals with few anions or none in our tests, it missed measured formation enthalpies by 0.05 eV per atom and volumes by 1.5% on average. Its competing phases and elements may have used any of our builds. Put on one zero, their energies agreed within 0.13 meV per atom in nine of ten, but about one magnetic run in fifty ended in another state."}, "notes": ["A learned potential took the relaxation's first steps, and DFT finished it. No distortion of lower symmetry was looked for, except any that an order of spins or orbitals brings, so the crystal may be unstable against one.", "The hull is built from a list of measured and predicted phases of these elements, in the same method. Most of those were relaxed by a learned potential and then loosely by DFT, which in a few left the potential's cell as it was.", "In our tests the cohesive energies of 22 transition metals missed by 0.4 eV per atom on average, and a compound carries its elements' errors in proportion.", "The states at the Fermi level are averaged over about 0.1 eV.", "A label such as Zr1 counts that element's sites, in the structure's order.", "The formation energy is relative to ω-Zr (lower in r²SCAN than its usual form) and hcp Zn.", "Our list of phases has no other structure of this formula, so none was compared."], "values": {"formation_energy_eV_per_atom": -0.039, "energy_above_hull_meV_per_atom": 47, "cohesive_energy_eV_per_atom": 5.17, "band_gap_eV": 0.0, "states_at_fermi_level_per_eV_per_atom": 0.84, "unenhanced_sommerfeld_coefficient_mJ_per_K2_per_mol_of_atoms": 1.97, "density_g_per_cm3": 6.61, "volume_Å3_per_atom": 22.06, "magnetic_order": "none", "dimensions_of_bonding": 3, "is_polar": false, "nearest_neighbours_Å": {"Zr–Zn": 2.76, "Zr–Zr": 2.87}, "neighbours": {"Zr1 and Zr3": "12 Zr at 3.08 to 3.44 Å and 2 Zn at 3.18 to 3.24 Å", "Zr2 and Zr5": "2 Zn at 2.77 to 3.00 Å and 9 Zr at 2.87 to 3.44 Å", "Zr4": "11 Zr at 2.87 to 3.37 Å", "Zr6": "11 Zr at 3.08 to 3.37 Å and 3 Zn (1 at 3.11, 1 at 3.34 and 1 at 3.44 Å)", "Zr7": "1 Zn at 2.76 Å and 10 Zr at 2.98 to 3.44 Å", "Zn": "11 Zr at 2.76 to 3.44 Å"}, "lowest_mixture_of_other_formulas": [{"formula": "Zr", "share_of_atoms": 0.733}, {"formula": "ZrZn", "space_group": "Pm-3m", "share_of_atoms": 0.267, "formation_energy_eV_per_atom": -0.322, "structure_is_from": "the Materials Project"}], "energy_above_that_mixture_meV_per_atom": 47}, "structure": {"cell": {"a": 5.892, "b": 7.849, "c": 8.024, "alpha": 65.03, "beta": 80.87, "gamma": 81.92}, "sites": [["Zr", "1a", 0, 0, 0], ["Zr", "2i", 0.1061, 0.437, 0.7445], ["Zr", "2i", 0.2016, 0.1981, 0.2015], ["Zr", "2i", 0.2814, 0.6259, 0.9756], ["Zr", "2i", 0.2929, 0.9534, 0.6277], ["Zr", "2i", 0.3933, 0.3963, 0.4019], ["Zr", "2i", 0.4724, 0.8319, 0.1828], ["Zn", "2i", 0.0796, 0.773, 0.4328]], "relaxed_in": "r²SCAN", "before_relaxation": {"source": "a calculated one from the Alexandria database", "space_group": "P-1", "cell": {"a": 5.903, "b": 7.838, "c": 8.03, "alpha": 65.31, "beta": 81.28, "gamma": 82.22}, "sites": [["Zr", "1a", 0, 0, 0], ["Zr", "2i", 0.1073, 0.4357, 0.7452], ["Zr", "2i", 0.2002, 0.2004, 0.1996], ["Zr", "2i", 0.2822, 0.6271, 0.9757], ["Zr", "2i", 0.2928, 0.9548, 0.6268], ["Zr", "2i", 0.3945, 0.3968, 0.4012], ["Zr", "2i", 0.4734, 0.8334, 0.1827], ["Zn", "2i", 0.0805, 0.7725, 0.433]]}}, "notes_on_the_results": {"notes": ["No lower state came from starting with parallel or opposed spins."]}, "run_times": {"relaxation_and_ground_state": ["The learned potential PET-MAD, first guess at the structure, which DFT may not use (15 atoms): 14 s on 4 vCPUs (AMD EPYC).", "r²SCAN single point, 24 runs (15 atoms): from 10 s (96 k-points, light settings) to 36 s (96 k-points, spin-polarised, light settings) on 16 vCPUs (AMD EPYC), summing to 8.2 min.", "r²SCAN relaxation (15 atoms, 140 k-points, 9 steps): 58 s on 16 vCPUs (AMD EPYC).", "r²SCAN single point with band energies (15 atoms, 140 k-points, bands at 357 k-points): 40 s on 16 vCPUs (AMD EPYC).", "Together these used 2.6 vCPU-hours."]}}